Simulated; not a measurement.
{"material": "amorphous SiO₂/largely crystalline HfO₂ with an oxide layer of 75% Lu and 25% La", "family": "dipole layers between amorphous silica and largely crystalline hafnia", "design": {"dopant": "La", "codopant": "Lu", "share": 75}, "added_cations_1e14_per_cm2": {"La": 1.81, "Lu": 5.44}, "method": "Learned potentials made this structure. NEP89 quenched the two films, and PET-MAD relaxed them, and then, with every mass set to 25 u, melted the middle of the stack at 5000 K, held it at 3200 K for 4.5 ps, cooled it to 1400 K in 9 ps and then to 100 K, and relaxed it. r²SCAN at 500 eV (PAW, Γ point, dipole correction) then relaxed it for up to 12 steps, towards 0.12 eV/Å. Atoms tagged 0 stayed where the potentials put them, and those tagged 2 moved as one body. The undoped stacks' and crystalline oxides' values were calculated beforehand in the DFT code, with the same PAW files. A threshold shift is the vacuum step of a blank, which is the same stack with a layer of HfO₂, less this stack's.", "check_against_measurements": "This method missed its check: for six elements, differences between mean shifts were 0.32 V off, where 0.25 was allowed and predicting no change gives 0.44. That supports a large change's direction, and not its size. The other quantities are unchecked. No measured shift was compared for Lu.", "limits": "There is no silicon channel, gate metal or fixed charge, and the layer was put at the interface by hand. The potentials have no explicit long-range electrostatics. PET-MAD's energies favour large dipoles more than r²SCAN's do, so it probably exaggerates differences between layers. The slab's free faces can set its gap. The melt's height is fixed by an assumed volume for each oxide, which the added thickness mostly repeats.", "note": "This is one small glass. Its step scatters from glass to glass by 0.6 to 1.2 V, depending on the layer, so only the mean of many is a prediction. A state's shares are as the DFT code divides it among the atoms, and another division would give other shares.", "zero_of_the_shifts": "The blank only adds HfO₂ to HfO₂, which should shift nothing, yet its vacuum step lies 0.26 ± 0.05 V from that of the stack with no layer, for an unknown cause. So the zero of these shifts is unsure by about that much, and those from the blank were mostly more negative than the measured ones.", "threshold_shift_of_all_cells_V": {"mean": -0.294, "standard_error": 0.073, "cells": 128, "mean_from_the_stack_with_no_layer": -0.029}, "r2SCAN": {"vacuum_step_hafnia_less_silica_eV": -1.234, "slab_gap_eV": 3.971, "highest_filled_state_shares": {"O": 0.93, "Si": 0.04, "Hf": 0.0, "Lu": 0.03, "La": 0.0}, "lowest_empty_state_shares": {"O": 0.4, "Si": 0.0, "Hf": 0.59, "Lu": 0.0, "La": 0.0}, "threshold_shift_V": 0.131, "largest_force_left_eV_per_angstrom": 0.137, "dopants": {"La": {"effective_coordination_number": 4.52, "oxygen_bond_angstrom": 2.397, "share_of_its_oxygens_on_Si": 0.2, "share_of_its_oxygens_on_Hf": 0.8}, "Lu": {"effective_coordination_number": 5.3, "oxygen_bond_angstrom": 2.198, "share_of_its_oxygens_on_Si": 0.42, "share_of_its_oxygens_on_Hf": 0.62}}, "Si_O_Si_bridges": 41, "oxygens_on_one_Si": 14, "O_O_bonds": 0}, "structure_from_the_learned_potentials": {"cell_angstrom": [10.5, 10.5, 29.0], "elements": "O Si O Si O O Si Si O Si O Si O O O O Si O O O O Si Si O O O Si O O O O O Si O O O O Si O O O O Si O O Si Si Si O O O Si O O Si O O O O O O Si Si O O O O O Si Si Si Si O O O O O Hf O Hf O Hf O O O O Hf O O O Hf O O O Hf Hf O O O O O Hf O O O Hf O O O O O Hf Hf Hf Hf Hf Hf O O Hf O O O O Hf Hf O Hf O O Hf O Hf O O O O Hf Hf Hf O O O O Lu Lu Lu O O O Lu O O O O La O La Lu O O O O Lu", "tags": "11000111100000111010100001100110101010001001010000001100100111111111110012121112111122121221121111122122122212211212212221221212222211112212121111111111111111111111", "positions_angstrom": [[9.867, 5.075, 12.644], [6.509, 4.95, 12.244], [5.775, 4.204, 5.444], [0.482, 7.724, 6.088], [7.397, 4.171, 7.454], [2.901, 3.77, 9.895], [5.769, 0.891, 9.841], [3.83, 0.381, 11.91], [5.896, 5.94, 11.067], [7.151, 4.893, 6.008], [1.87, 5.605, 8.323], [2.647, 4.184, 8.333], [4.549, 8.046, 6.346], [10.038, 4.964, 7.319], [6.593, 2.262, 9.465], [5.394, 4.055, 13.02], [6.663, 6.291, 9.615], [0.224, 9.252, 5.543], [7.476, 7.731, 9.701], [6.677, 8.81, 7.458], [7.54, 3.744, 11.853], [1.114, 0.074, 5.996], [10.056, 5.0, 5.688], [2.691, 8.866, 8.249], [0.391, 0.531, 7.364], [0.762, 2.73, 10.93], [2.349, 3.182, 11.292], [0.072, 7.45, 7.663], [1.223, 1.496, 5.215], [10.367, 5.825, 9.852], [8.502, 1.114, 12.542], [8.544, 4.627, 5.184], [3.068, 10.068, 9.338], [0.797, 4.043, 5.208], [9.822, 9.772, 13.987], [3.434, 2.932, 5.499], [6.837, 10.219, 9.681], [5.918, 7.465, 6.977], [4.088, 4.281, 7.598], [10.306, 6.548, 5.206], [4.651, 8.439, 14.999], [8.363, 1.619, 7.549], [0.286, 5.98, 8.344], [0.168, 1.812, 13.978], [2.669, 10.062, 6.049], [8.874, 8.685, 14.794], [9.507, 0.617, 8.172], [7.537, 9.067, 8.804], [5.611, 6.534, 8.269], [2.092, 7.518, 6.036], [8.942, 9.605, 8.276], [4.738, 3.371, 6.402], [3.013, 1.736, 11.563], [9.76, 1.235, 9.648], [7.131, 2.637, 7.939], [1.788, 3.089, 7.461], [0.424, 0.242, 11.877], [5.706, 2.26, 7.172], [6.842, 6.506, 6.04], [5.761, 10.082, 16.586], [4.387, 0.516, 9.0], [9.901, 0.688, 13.134], [5.861, 9.513, 15.046], [7.382, 5.838, 13.341], [2.336, 4.009, 12.655], [3.436, 9.637, 10.877], [3.497, 10.39, 13.363], [1.74, 0.487, 9.557], [0.613, 1.111, 10.528], [8.943, 5.765, 13.802], [1.808, 2.898, 5.824], [3.081, 8.616, 6.683], [3.596, 0.366, 18.105], [1.986, 9.058, 23.812], [8.951, 0.253, 20.103], [5.487, 9.056, 23.808], [5.286, 8.154, 20.058], [0.188, 6.592, 19.704], [9.01, 5.525, 20.208], [3.738, 2.658, 23.375], [1.017, 2.494, 17.832], [3.519, 1.571, 19.751], [7.593, 0.633, 17.934], [9.406, 7.296, 14.147], [3.74, 4.128, 21.984], [7.239, 4.127, 21.993], [5.343, 4.592, 17.968], [1.996, 6.615, 23.757], [1.89, 2.824, 20.126], [0.236, 4.131, 21.996], [7.236, 2.654, 23.379], [0.304, 10.366, 18.238], [5.507, 0.616, 19.99], [8.986, 6.614, 23.764], [3.659, 6.975, 19.673], [0.321, 1.478, 19.577], [7.117, 8.527, 18.278], [9.348, 7.971, 19.316], [3.78, 3.102, 18.367], [1.99, 3.807, 23.804], [7.241, 1.402, 21.793], [2.077, 9.38, 17.783], [3.745, 6.656, 21.798], [0.229, 1.405, 21.798], [5.377, 0.913, 11.468], [5.49, 5.245, 22.281], [0.234, 9.376, 21.999], [7.24, 6.654, 21.802], [2.019, 0.259, 20.154], [3.735, 9.376, 21.992], [8.985, 3.805, 23.812], [3.777, 6.967, 16.156], [1.976, 4.186, 18.586], [3.738, 7.907, 23.385], [5.454, 9.53, 18.58], [0.236, 7.91, 23.392], [8.987, 5.246, 22.288], [1.833, 7.944, 19.35], [5.488, 1.362, 23.744], [7.237, 7.906, 23.389], [3.736, 1.401, 21.793], [5.009, 5.328, 16.099], [7.239, 9.374, 21.994], [5.488, 6.612, 23.758], [6.295, 1.621, 16.322], [0.235, 2.658, 23.382], [9.156, 2.73, 19.333], [5.488, 10.49, 22.275], [0.239, 6.657, 21.807], [8.985, 9.058, 23.816], [1.985, 10.494, 22.281], [5.484, 3.804, 23.805], [8.912, 9.519, 18.156], [2.035, 5.497, 20.198], [2.095, 3.65, 15.517], [4.003, 8.273, 17.914], [1.985, 1.366, 23.749], [8.985, 10.494, 22.282], [7.504, 1.691, 19.638], [1.99, 5.247, 22.282], [7.162, 5.494, 17.904], [8.983, 1.363, 23.755], [0.339, 5.301, 18.129], [5.316, 5.454, 19.892], [6.834, 2.119, 13.171], [0.609, 3.816, 14.04], [2.695, 1.858, 16.445], [7.268, 8.785, 14.646], [2.028, 10.433, 15.972], [9.411, 4.868, 15.097], [3.854, 4.365, 14.448], [6.511, 2.876, 18.122], [1.947, 7.922, 16.417], [7.563, 2.568, 15.252], [7.765, 5.159, 9.608], [1.975, 8.969, 14.274], [5.99, 0.501, 14.389], [8.891, 4.138, 17.29], [9.3, 4.301, 10.696], [3.419, 5.711, 18.012], [2.952, 6.321, 14.523], [4.636, 2.541, 15.792], [9.28, 8.86, 16.334], [7.285, 6.829, 19.612]]}, "structure_after_r2SCAN": {"cell_angstrom": [10.5, 10.5, 29.0], "elements": "O Si O Si O O Si Si O Si O Si O O O O Si O O O O Si Si O O O Si O O O O O Si O O O O Si O O O O Si O O Si Si Si O O O Si O O Si O O O O O O Si Si O O O O O Si Si Si Si O O O O O Hf O Hf O Hf O O O O Hf O O O Hf O O O Hf Hf O O O O O Hf O O O Hf O O O O O Hf Hf Hf Hf Hf Hf O O Hf O O O O Hf Hf O Hf O O Hf O Hf O O O O Hf Hf Hf O O O O Lu Lu Lu O O O Lu O O O O La O La Lu O O O O Lu", "tags": "11000111100000111010100001100110101010001001010000001100100111111111110012121112111122121221121111122122122212211212212221221212222211112212121111111111111111111111", "positions_angstrom": [[9.762, 5.352, 12.547], [6.375, 5.116, 12.183], [5.775, 4.204, 5.444], [0.482, 7.724, 6.088], [7.397, 4.171, 7.454], [2.905, 3.781, 9.892], [5.736, 0.9, 9.798], [3.807, 0.415, 11.892], [5.78, 6.036, 10.97], [7.151, 4.893, 6.008], [1.87, 5.605, 8.323], [2.647, 4.184, 8.333], [4.549, 8.046, 6.346], [10.038, 4.964, 7.319], [6.58, 2.272, 9.458], [5.278, 4.174, 12.922], [6.644, 6.33, 9.589], [0.224, 9.252, 5.543], [7.47, 7.756, 9.718], [6.677, 8.81, 7.458], [7.432, 3.951, 11.802], [1.114, 0.074, 5.996], [10.056, 5.0, 5.688], [2.691, 8.866, 8.249], [0.391, 0.531, 7.364], [0.732, 2.744, 10.843], [2.288, 3.196, 11.258], [0.072, 7.45, 7.663], [1.223, 1.496, 5.215], [10.373, 5.82, 9.849], [8.735, 1.765, 12.55], [8.544, 4.627, 5.184], [3.042, 10.071, 9.336], [0.797, 4.043, 5.208], [9.497, 10.169, 14.023], [3.434, 2.932, 5.499], [6.807, 10.231, 9.652], [5.918, 7.465, 6.977], [4.088, 4.281, 7.598], [10.306, 6.548, 5.206], [4.473, 8.403, 14.701], [8.363, 1.619, 7.549], [0.286, 5.98, 8.344], [0.358, 2.097, 14.124], [2.669, 10.062, 6.049], [8.657, 8.909, 14.668], [9.507, 0.617, 8.172], [7.537, 9.067, 8.804], [5.611, 6.534, 8.269], [2.092, 7.518, 6.036], [8.942, 9.605, 8.276], [4.738, 3.371, 6.402], [2.987, 1.778, 11.566], [9.72, 1.162, 9.684], [7.131, 2.637, 7.939], [1.788, 3.089, 7.461], [0.432, 0.384, 12.018], [5.706, 2.26, 7.172], [6.842, 6.506, 6.04], [5.193, 10.239, 16.254], [4.343, 0.538, 8.974], [9.961, 1.041, 13.254], [5.573, 9.606, 14.788], [7.211, 6.082, 13.226], [2.187, 4.043, 12.608], [3.435, 9.648, 10.868], [3.429, 10.396, 13.32], [1.686, 0.439, 9.61], [0.571, 1.112, 10.564], [8.78, 6.068, 13.639], [1.808, 2.898, 5.824], [3.081, 8.616, 6.683], [2.942, 0.524, 17.697], [1.469, 9.223, 23.452], [8.442, 0.376, 19.754], [4.969, 9.221, 23.448], [4.761, 8.292, 19.7], [-0.304, 6.684, 19.35], [8.508, 5.642, 19.845], [3.22, 2.824, 23.014], [0.466, 2.577, 17.385], [2.988, 1.712, 19.376], [7.125, 0.761, 17.562], [9.25, 7.633, 13.834], [3.222, 4.293, 21.623], [6.722, 4.292, 21.632], [4.883, 4.732, 17.779], [1.478, 6.78, 23.397], [1.365, 2.976, 19.629], [-0.281, 4.296, 21.636], [6.719, 2.819, 23.019], [-0.166, 10.504, 17.885], [4.984, 0.754, 19.605], [8.469, 6.779, 23.404], [3.107, 7.118, 19.33], [-0.16, 1.626, 19.187], [6.616, 8.696, 17.924], [8.834, 8.111, 19.085], [3.389, 3.263, 18.102], [1.473, 3.972, 23.444], [6.724, 1.567, 21.433], [1.539, 9.422, 17.315], [3.228, 6.821, 21.438], [-0.288, 1.57, 21.438], [5.343, 0.952, 11.419], [4.972, 5.41, 21.92], [-0.283, 9.542, 21.638], [6.722, 6.82, 21.442], [1.489, 0.422, 19.843], [3.218, 9.541, 21.632], [8.468, 3.97, 23.452], [3.444, 7.037, 15.846], [1.511, 4.307, 17.997], [3.221, 8.072, 23.025], [4.93, 9.65, 18.241], [-0.281, 8.075, 23.032], [8.47, 5.411, 21.928], [1.296, 8.065, 18.934], [4.971, 1.527, 23.384], [6.72, 8.072, 23.028], [3.218, 1.566, 21.432], [4.683, 5.405, 15.86], [6.722, 9.539, 21.634], [4.971, 6.777, 23.398], [5.824, 1.744, 16.056], [-0.282, 2.823, 23.022], [8.648, 2.851, 19.0], [4.97, 10.655, 21.915], [-0.278, 6.822, 21.446], [8.468, 9.222, 23.456], [1.468, 10.658, 21.921], [4.967, 3.969, 23.445], [8.449, 9.641, 17.912], [1.545, 5.626, 19.797], [1.826, 4.072, 15.721], [3.483, 8.422, 17.544], [1.468, 1.531, 23.389], [8.468, 10.659, 21.922], [7.008, 1.808, 19.289], [1.473, 5.412, 21.922], [6.68, 5.651, 17.649], [8.466, 1.528, 23.395], [-0.151, 5.44, 17.754], [4.825, 5.6, 19.639], [6.768, 2.28, 13.027], [0.516, 4.265, 14.079], [2.044, 1.85, 15.955], [7.046, 8.919, 14.564], [1.527, 10.367, 15.49], [9.194, 5.203, 14.958], [3.692, 4.376, 14.29], [6.043, 3.006, 17.821], [1.569, 7.91, 15.97], [7.147, 2.794, 15.106], [7.756, 5.214, 9.57], [1.739, 8.86, 13.83], [5.896, 0.595, 14.144], [8.373, 4.282, 17.031], [9.249, 4.333, 10.713], [3.018, 5.878, 17.675], [2.64, 6.342, 14.195], [4.101, 2.495, 15.408], [9.064, 8.827, 16.206], [6.807, 7.014, 19.288]]}, "run_times": ["melt and quench of 2 cells with the learned potential PET-MAD, 64 runs (164 atoms): 2,063 to 4,478 s each on 4 vCPUs (AMD EPYC, Intel Xeon).", "r²SCAN relaxation, 128 runs (164 atoms): 134 to 1,118 s each on 16 vCPUs (AMD EPYC, Intel Xeon).", "HSE06 single point, 4 runs (164 atoms): 460 to 933 s each on 16 vCPUs (AMD EPYC, Intel Xeon)."]}